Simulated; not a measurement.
{"formula": "LaNiO2", "space_group": "P4/mmm", "property": "a calculation that gave no result", "of": {"calculation": "magnetocrystalline anisotropy", "settings": {"functional": "r2SCAN", "self-consistent": false}}, "method": {"name": "magnetocrystalline anisotropy, for the crystal as relaxed in r²SCAN+U (U = 2.4 eV on Ni)", "program": "dft"}, "notes": ["The remaining notes are on the crystal's structure and ground state.", "r²SCAN+U can choose the wrong magnetic order, or give one to a crystal that really has none."], "caution": "The crystal's structure or ground state is in some doubt; see the notes after the results.", "structure": {"cell": {"a": 3.984, "c": 3.339}, "sites": [["La", "1a", 0, 0, 0], ["Ni", "1d", 0.5, 0.5, 0.5], ["O", "2e", 0, 0.5, 0.5]], "relaxed_in": "r²SCAN+U (U = 2.4 eV on Ni)", "starting_structure": "a calculated one from the Materials Project"}, "ground_state": {"method": "r²SCAN+U", "program": "dft", "energy_above_hull_meV_per_atom": 230, "magnetic_order": "antiferromagnetic"}, "notes_on_the_results": {"notes": ["The anisotropy is not settled, since the spins' response to spin–orbit coupling could not be solved.", "The remaining notes are on the crystal's structure and ground state.", "The lowest calculated mixture of competing phases rests on the fitted energy of Ni, with which that metal's compounds are usually off by 0.1 eV for each of its atoms, and seldom by over 0.3. Alloys and other metal-rich compounds of Ni are left out in r²SCAN+U, and one of them might lower the mixture.", "The crystal comes out as a metal with its U, which suits insulators: a U favours moments, and an order of charges or orbitals that would open a gap can be missed."]}, "run_times": {"this_calculation": ["r²SCAN single point with force-theorem magnetic anisotropy, stopped by an error (8 atoms, 432 k-points, spin-polarised): 13 s on 16 vCPUs (AMD EPYC)."]}}